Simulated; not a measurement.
{"formula": "EuO", "space_group": "Fm-3m", "property": "the elastic constants, and the bulk, shear and Young's moduli, in a hybrid", "method": {"name": "small strains in a hybrid, starting from the crystal as relaxed in B3LYP", "program": "dft", "run_in": "B3LYP", "as_run": ["The DFT code strained the relaxed crystal in B3LYP. Its stresses aren't corrected for its coarse k-mesh, since r²SCAN may not hold this insulator's state."], "in_general": "The crystal is strained slightly along each independent direction, in the hybrid that relaxed it and its own magnetic order. Each cell's atoms are relaxed on a coarse k-mesh, and r²SCAN's change of stress on a fine one corrects for that, except in a magnetic or correlated insulator, or where a strain nearly closes r²SCAN's gap. The moduli are Hill's means at 0 K. The DFT code relaxes the crystal and each strained cell's atoms, and gives the stresses. Our own scripts combine them and fit the constants."}, "caution": "Some of these results are doubtful; see the notes after them.", "structure": {"cell": {"a": 5.179}, "sites": [["Eu", "4a", 0, 0, 0], ["O", "4b", 0.5, 0.5, 0.5]], "relaxed_in": "B3LYP", "starting_structure": "a measured one from the Crystallography Open Database"}, "values": {"bulk_modulus_in_GPa": 89, "shear_modulus_in_GPa": 59, "Young's_modulus_in_GPa": 146}, "notes_on_the_results": {"notes": ["The DFT code strained the relaxed crystal in B3LYP. Its stresses aren't corrected for its coarse k-mesh, since r²SCAN may not hold this insulator's state.", "Elastic constants in GPa (atoms relaxed under strains of about 1%): C₁₁ = 173, C₁₂ = 47.1, C₄₄ = 57.0.", "A polycrystal, by Hill's mean: bulk modulus 89.0 GPa, shear modulus 59.3 GPa, Young's modulus 146 GPa, Poisson's ratio 0.23."]}, "run_times": {"this_calculation": ["B3LYP relaxation in a fixed cell for the elastic constants, 3 runs (2 atoms, 11×11×11 k-mesh, spin-polarised, 1 step): 58 s to 3.2 min each on 16 vCPUs, summing to 6.2 min."]}}